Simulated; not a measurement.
{"material": "amorphous Al₀.₇Sm₀.₃O₁.₅ on GaN", "family": "amorphous insulators on GaN and silicon carbide", "design": {"channel": "GaN", "host": "Al", "guest": "Sm", "share": 0.3, "nitrogen": 0}, "what": "one periodic stack of amorphous Al₀.₇Sm₀.₃O₁.₅ and GaN(0001), with two interfaces", "formula": "Al35Ga120Sm15H18N120O84", "method": "Quenched from the melt with the learned potential PET-MAD, and partly relaxed in r²SCAN (our DFT code) with the channel's inner planes held. The barriers use this stack's line-up, HSE06 edges for the channel, and dielectric-dependent PBE0 edges for the vibrating glass. The channel is two mirrored halves, whose backs are capped with hydrogen and face each other across a gap.", "check_against_measurements": {"summary": "Barriers for holes were compared with 18 photoemission values from three groups, mostly of simple oxides on GaN. A change of insulator within one group's values was 0.63 eV off, against 1.03 eV for predicting no change, but among the metal oxides alone it was hardly better than predicting no change. Barriers for electrons failed the same check (1.6 eV off, no better than no change), and oxynitrides, the interface's own dipole and the other properties are unchecked.", "properties": {"barrier for holes": {"bar": "missed, with an error in a change of 0.63 eV, where 0.5 was allowed and predicting no change gives 1.03", "least_change_taken_as_resolved": "0.65 eV"}}, "failed": {"barrier for electrons": "an error in a change of 1.63 eV, against a bar of 0.50 and 1.60 for predicting no change"}}, "known_limit": "Against 12 measured cases on GaN and SiC, ten of this method's conduction edges were within about 0.8 eV, as often high as low. MgO's was about 3 eV too low, and that of an oxide of Al and Ti 1.5 eV too high. So a change in the barrier for electrons between insulators was no better than predicting none. Where our DFT code holds a lanthanide's 4f shell in the core, it uses pslibrary's PAW files with an added f projector. That projector was set by agreement with VASP, so a repeat in VASP isn't wholly independent.", "caveats": ["The learned potential treated Sm as Y. DFT has Sm with its 4f shell in the core, so the edges leave out any 4f levels.", "By our own rule, a cell is partly crystallised if its cations' strongest Bragg peak is over half a perfect crystal's. Glassy ones have 0.15 to 0.4 of it, and some lie between.", "The hybrid's gaps of these glasses can miss those of real films by about 2 eV either way. Silica's is 9.9 eV against a measured 8.9 (Afanas'ev and Stesmans, 2000), and MgO's barriers on GaN are 2.3 eV for holes and 0.1 for electrons, against a measured 1.2 and 2.8 (Supardan and colleagues, 2019)."], "against_photoemission": "This very pair wasn't compared. In the check's Al₂O₃ on GaN, the insulator's conduction edge over the channel's valence edge is 0.13 eV above the median of 3 series of measurements (whose values span 0.8 eV), and the barrier for holes is within 0.1 eV of the median of 2 series of measurements (whose values span 0.8 eV). This design may miss by another amount.", "quench_ps": 13.8, "partly_crystallised": false, "strongest_bragg_peak_of_the_cations": 0.149, "barriers_ev": {"electrons": 1.193, "holes": 2.235}, "r2scan_gap_at_one_k_point_ev": 1.988, "largest_force_left_ev_angstrom": 0.706, "structure_from_learned_potential": {"lattice_angstrom": [[9.567, 5.524, 0.0], [-9.567, 5.524, 0.0], [0.0, 0.0, 45.848]], "sites_fractional": [["Ga", 0.9978, 0.4999, 0.6131], ["Ga", 0.1671, 0.8369, 0.6117], ["Ga", 0.0043, 0.0008, 0.6124], ["Ga", 0.1666, 0.3335, 0.6123], ["Ga", 0.3366, 0.6687, 0.6116], ["Ga", 0.341, 0.1733, 0.6104], ["Ga", 0.5008, 0.5009, 0.6092], ["Ga", 0.6709, 0.8357, 0.6066], ["Ga", 0.5054, 0.003, 0.6141], ["Ga", 0.6679, 0.3327, 0.6107], ["Ga", 0.8361, 0.6667, 0.6118], ["Ga", 0.8356, 0.1665, 0.6134], ["N", 0.1672, 0.6675, 0.5995], ["N", 0.3375, 0.0021, 0.5989], ["N", 0.1693, 0.1673, 0.5981], ["N", 0.3326, 0.5006, 0.5977], ["N", 0.5007, 0.837, 0.5972], ["N", 0.506, 0.3378, 0.5962], ["N", 0.6706, 0.665, 0.5965], ["N", 0.8409, 0.0049, 0.5975], ["N", 0.6692, 0.1665, 0.5987], ["N", 0.8337, 0.5, 0.5977], ["N", 0.0004, 0.8338, 0.5977], ["N", 1.0, 0.3346, 0.5985], ["Ga", 0.1663, 0.6663, 0.556], ["Ga", 0.3344, 0.0002, 0.5558], ["Ga", 0.1667, 0.1667, 0.5555], ["Ga", 0.3326, 0.4998, 0.5551], ["Ga", 0.4991, 0.8343, 0.5549], ["Ga", 0.501, 0.3338, 0.5543], ["Ga", 0.6677, 0.6657, 0.5544], ["Ga", 0.8358, 0.0022, 0.555], ["Ga", 0.667, 0.1661, 0.5558], ["Ga", 0.8335, 0.5001, 0.5553], ["Ga", 0.9998, 0.8335, 0.5553], ["Ga", 0.9997, 0.3335, 0.5559], ["N", 0.0, 0.5, 0.5414], ["N", 0.1667, 0.8333, 0.5414], ["N", 0.0, 0.0, 0.5414], ["N", 0.1667, 0.3333, 0.5414], ["N", 0.3333, 0.6667, 0.5414], ["N", 0.3333, 0.1667, 0.5414], ["N", 0.5, 0.5, 0.5414], ["N", 0.6667, 0.8333, 0.5414], ["N", 0.5, 0.0, 0.5414], ["N", 0.6667, 0.3333, 0.5414], ["N", 0.8333, 0.6667, 0.5414], ["N", 0.8333, 0.1667, 0.5414], ["Ga", 0.0, 0.5, 0.4987], ["Ga", 0.1667, 0.8333, 0.4987], ["Ga", 0.0, 0.0, 0.4987], ["Ga", 0.1667, 0.3333, 0.4987], ["Ga", 0.3333, 0.6667, 0.4987], ["Ga", 0.3333, 0.1667, 0.4987], ["Ga", 0.5, 0.5, 0.4987], ["Ga", 0.6667, 0.8333, 0.4987], ["Ga", 0.5, 0.0, 0.4987], ["Ga", 0.6667, 0.3333, 0.4987], ["Ga", 0.8333, 0.6667, 0.4987], ["Ga", 0.8333, 0.1667, 0.4987], ["N", 0.1667, 0.6667, 0.4847], ["N", 0.3333, 1.0, 0.4847], ["N", 0.1667, 0.1667, 0.4847], ["N", 0.3333, 0.5, 0.4847], ["N", 0.5, 0.8333, 0.4847], ["N", 0.5, 0.3333, 0.4847], ["N", 0.6667, 0.6667, 0.4847], ["N", 0.8333, 1.0, 0.4847], ["N", 0.6667, 0.1667, 0.4847], ["N", 0.8333, 0.5, 0.4847], ["N", 0.0, 0.8333, 0.4847], ["N", 1.0, 0.3333, 0.4847], ["Ga", 0.1667, 0.6667, 0.442], ["Ga", 0.3333, 1.0, 0.442], ["Ga", 0.1667, 0.1667, 0.442], ["Ga", 0.3333, 0.5, 0.442], ["Ga", 0.5, 0.8333, 0.442], ["Ga", 0.5, 0.3333, 0.442], ["Ga", 0.6667, 0.6667, 0.442], ["Ga", 0.8333, 1.0, 0.442], ["Ga", 0.6667, 0.1667, 0.442], ["Ga", 0.8333, 0.5, 0.442], ["Ga", 0.0, 0.8333, 0.442], ["Ga", 1.0, 0.3333, 0.442], ["N", 0.0, 0.5, 0.4281], ["N", 0.1667, 0.8333, 0.4281], ["N", 0.0, 0.0, 0.4281], ["N", 0.1667, 0.3333, 0.4281], ["N", 0.3333, 0.6667, 0.4281], ["N", 0.3333, 0.1667, 0.4281], ["N", 0.5, 0.5, 0.4281], ["N", 0.6667, 0.8333, 0.4281], ["N", 0.5, 0.0, 0.4281], ["N", 0.6667, 0.3333, 0.4281], ["N", 0.8333, 0.6667, 0.4281], ["N", 0.8333, 0.1667, 0.4281], ["Ga", 0.0, 0.5, 0.3854], ["Ga", 0.1667, 0.8333, 0.3854], ["Ga", 0.0, 0.0, 0.3854], ["Ga", 0.1667, 0.3333, 0.3854], ["Ga", 0.3333, 0.6667, 0.3854], ["Ga", 0.3333, 0.1667, 0.3854], ["Ga", 0.5, 0.5, 0.3854], ["Ga", 0.6667, 0.8333, 0.3854], ["Ga", 0.5, 0.0, 0.3854], ["Ga", 0.6667, 0.3333, 0.3854], ["Ga", 0.8333, 0.6667, 0.3854], ["Ga", 0.8333, 0.1667, 0.3854], ["N", 0.1667, 0.6667, 0.3714], ["N", 0.3333, 1.0, 0.3714], ["N", 0.1667, 0.1667, 0.3714], ["N", 0.3333, 0.5, 0.3714], ["N", 0.5, 0.8333, 0.3714], ["N", 0.5, 0.3333, 0.3714], ["N", 0.6667, 0.6667, 0.3714], ["N", 0.8333, 1.0, 0.3714], ["N", 0.6667, 0.1667, 0.3714], ["N", 0.8333, 0.5, 0.3714], ["N", 0.0, 0.8333, 0.3714], ["N", 1.0, 0.3333, 0.3714], ["H", 0.3333, 1.0, 0.3492], ["H", 0.1667, 0.1667, 0.3492], ["H", 0.3333, 0.5, 0.3492], ["H", 0.5, 0.8333, 0.3492], ["H", 0.6667, 0.6667, 0.3492], ["H", 0.6667, 0.1667, 0.3492], ["H", 0.8333, 0.5, 0.3492], ["H", 0.0, 0.8333, 0.3492], ["H", 1.0, 0.3333, 0.3492], ["Ga", 0.0025, 0.4924, 0.9979], ["Ga", 0.1724, 0.8266, 0.9981], ["Ga", 0.0044, 0.997, 0.0029], ["Ga", 0.1719, 0.3308, 0.0006], ["Ga", 0.3343, 0.6568, 0.9977], ["Ga", 0.3361, 0.1591, 0.9989], ["Ga", 0.5066, 0.5012, 0.9983], ["Ga", 0.6717, 0.8297, 0.0019], ["Ga", 0.5006, 0.9916, 0.9996], ["Ga", 0.6684, 0.3269, 0.0003], ["Ga", 0.8407, 0.6623, 0.9991], ["Ga", 0.8366, 0.1637, 0.001], ["N", 0.1695, 0.6593, 0.0131], ["N", 0.3356, 0.9927, 0.0137], ["N", 0.171, 0.1637, 0.015], ["N", 0.3397, 0.4969, 0.0137], ["N", 0.5012, 0.8251, 0.0133], ["N", 0.5017, 0.3315, 0.0125], ["N", 0.6735, 0.6629, 0.0138], ["N", 0.8363, 0.9967, 0.0152], ["N", 0.6669, 0.1597, 0.0141], ["N", 0.836, 0.4939, 0.0135], ["N", 0.0063, 0.8295, 0.0134], ["N", 0.0038, 0.3279, 0.0141], ["Ga", 0.1671, 0.6655, 0.0557], ["Ga", 0.3331, 0.9988, 0.0561], ["Ga", 0.1678, 0.167, 0.0569], ["Ga", 0.3346, 0.5003, 0.0562], ["Ga", 0.4994, 0.8319, 0.0562], ["Ga", 0.4998, 0.3333, 0.0558], ["Ga", 0.6675, 0.6655, 0.0564], ["Ga", 0.8337, 1.0, 0.0573], ["Ga", 0.6664, 0.1656, 0.0566], ["Ga", 0.8342, 0.4992, 0.0561], ["Ga", 0.0012, 0.8323, 0.0563], ["Ga", 0.0009, 0.3333, 0.0565], ["N", 0.0, 0.5, 0.0706], ["N", 0.1667, 0.8333, 0.0706], ["N", 0.0, 0.0, 0.0706], ["N", 0.1667, 0.3333, 0.0706], ["N", 0.3333, 0.6667, 0.0706], ["N", 0.3333, 0.1667, 0.0706], ["N", 0.5, 0.5, 0.0706], ["N", 0.6667, 0.8333, 0.0706], ["N", 0.5, 0.0, 0.0706], ["N", 0.6667, 0.3333, 0.0706], ["N", 0.8333, 0.6667, 0.0706], ["N", 0.8333, 0.1667, 0.0706], ["Ga", 0.0, 0.5, 0.1133], ["Ga", 0.1667, 0.8333, 0.1133], ["Ga", 0.0, 0.0, 0.1133], ["Ga", 0.1667, 0.3333, 0.1133], ["Ga", 0.3333, 0.6667, 0.1133], ["Ga", 0.3333, 0.1667, 0.1133], ["Ga", 0.5, 0.5, 0.1133], ["Ga", 0.6667, 0.8333, 0.1133], ["Ga", 0.5, 0.0, 0.1133], ["Ga", 0.6667, 0.3333, 0.1133], ["Ga", 0.8333, 0.6667, 0.1133], ["Ga", 0.8333, 0.1667, 0.1133], ["N", 0.1667, 0.6667, 0.1273], ["N", 0.3333, 1.0, 0.1273], ["N", 0.1667, 0.1667, 0.1273], ["N", 0.3333, 0.5, 0.1273], ["N", 0.5, 0.8333, 0.1273], ["N", 0.5, 0.3333, 0.1273], ["N", 0.6667, 0.6667, 0.1273], ["N", 0.8333, 1.0, 0.1273], ["N", 0.6667, 0.1667, 0.1273], ["N", 0.8333, 0.5, 0.1273], ["N", 0.0, 0.8333, 0.1273], ["N", 1.0, 0.3333, 0.1273], ["Ga", 0.1667, 0.6667, 0.1699], ["Ga", 0.3333, 1.0, 0.1699], ["Ga", 0.1667, 0.1667, 0.1699], ["Ga", 0.3333, 0.5, 0.1699], ["Ga", 0.5, 0.8333, 0.1699], ["Ga", 0.5, 0.3333, 0.1699], ["Ga", 0.6667, 0.6667, 0.1699], ["Ga", 0.8333, 1.0, 0.1699], ["Ga", 0.6667, 0.1667, 0.1699], ["Ga", 0.8333, 0.5, 0.1699], ["Ga", 0.0, 0.8333, 0.1699], ["Ga", 1.0, 0.3333, 0.1699], ["N", 0.0, 0.5, 0.1839], ["N", 0.1667, 0.8333, 0.1839], ["N", 0.0, 0.0, 0.1839], ["N", 0.1667, 0.3333, 0.1839], ["N", 0.3333, 0.6667, 0.1839], ["N", 0.3333, 0.1667, 0.1839], ["N", 0.5, 0.5, 0.1839], ["N", 0.6667, 0.8333, 0.1839], ["N", 0.5, 0.0, 0.1839], ["N", 0.6667, 0.3333, 0.1839], ["N", 0.8333, 0.6667, 0.1839], ["N", 0.8333, 0.1667, 0.1839], ["Ga", 0.0, 0.5, 0.2266], ["Ga", 0.1667, 0.8333, 0.2266], ["Ga", 0.0, 0.0, 0.2266], ["Ga", 0.1667, 0.3333, 0.2266], ["Ga", 0.3333, 0.6667, 0.2266], ["Ga", 0.3333, 0.1667, 0.2266], ["Ga", 0.5, 0.5, 0.2266], ["Ga", 0.6667, 0.8333, 0.2266], ["Ga", 0.5, 0.0, 0.2266], ["Ga", 0.6667, 0.3333, 0.2266], ["Ga", 0.8333, 0.6667, 0.2266], ["Ga", 0.8333, 0.1667, 0.2266], ["N", 0.1667, 0.6667, 0.2406], ["N", 0.3333, 1.0, 0.2406], ["N", 0.1667, 0.1667, 0.2406], ["N", 0.3333, 0.5, 0.2406], ["N", 0.5, 0.8333, 0.2406], ["N", 0.5, 0.3333, 0.2406], ["N", 0.6667, 0.6667, 0.2406], ["N", 0.8333, 1.0, 0.2406], ["N", 0.6667, 0.1667, 0.2406], ["N", 0.8333, 0.5, 0.2406], ["N", 0.0, 0.8333, 0.2406], ["N", 1.0, 0.3333, 0.2406], ["H", 0.3333, 1.0, 0.2628], ["H", 0.1667, 0.1667, 0.2628], ["H", 0.3333, 0.5, 0.2628], ["H", 0.5, 0.8333, 0.2628], ["H", 0.6667, 0.6667, 0.2628], ["H", 0.6667, 0.1667, 0.2628], ["H", 0.8333, 0.5, 0.2628], ["H", 0.0, 0.8333, 0.2628], ["H", 1.0, 0.3333, 0.2628], ["O", 0.7327, 0.6698, 0.9128], ["O", 0.3116, 0.4213, 0.87], ["O", 0.6506, 0.4911, 0.8633], ["O", 0.6881, 0.7377, 0.77], ["O", 0.3494, 0.5748, 0.7723], ["O", 0.9001, 0.8487, 0.6991], ["Sm", 0.9864, 0.3232, 0.6801], ["O", 0.998, 0.4584, 0.9598], ["O", 0.0301, 0.0165, 0.8658], ["O", 0.4216, 0.018, 0.714], ["Al", 0.4635, 0.0588, 0.8766], ["O", 0.5278, 0.7397, 0.9116], ["O", 0.6003, 0.2834, 0.7378], ["O", 0.5019, 0.5136, 0.6505], ["Al", 0.1482, 0.7074, 0.7328], ["Sm", 0.327, 0.4591, 0.9254], ["Al", 0.3727, 0.5155, 0.8372], ["O", 0.4369, 0.2856, 0.8394], ["Al", 0.6272, 0.7038, 0.9369], ["O", 0.5088, 0.0097, 0.6551], ["O", 0.8596, 0.6566, 0.9592], ["O", 0.6555, 0.3051, 0.9602], ["Al", 0.4583, 0.2923, 0.879], ["O", 0.8703, 0.6632, 0.6526], ["O", 0.8396, 0.3027, 0.9073], ["Al", 0.8018, 0.6712, 0.772], ["O", 0.9213, 0.7249, 0.8604], ["Al", 0.9804, 0.8816, 0.8407], ["O", 0.0453, 0.5338, 0.743], ["O", 0.0777, 0.864, 0.9095], ["O", 0.0937, 0.2492, 0.7087], ["O", 0.5406, 0.5419, 0.9568], ["Al", 0.989, 0.443, 0.9232], ["O", 0.0316, 0.2565, 0.7666], ["O", 0.1609, 0.8458, 0.6524], ["O", 0.4654, 0.3797, 0.9107], ["O", 0.746, 0.0371, 0.8627], ["Sm", 0.5131, 0.6995, 0.7393], ["O", 0.3234, 0.0929, 0.8813], ["O", 0.167, 0.7907, 0.958], ["O", 0.8181, 0.1312, 0.9609], ["Al", 0.0815, 0.1681, 0.7421], ["Sm", 0.1334, 0.4593, 0.7856], ["O", 0.4224, 0.2936, 0.7016], ["O", 0.6525, 0.9814, 0.8012], ["Al", 0.848, 0.0005, 0.9476], ["O", 0.669, 0.8155, 0.6455], ["O", 0.7754, 0.1067, 0.7109], ["Al", 0.8154, 0.4919, 0.6705], ["Sm", 0.3704, 0.1549, 0.7425], ["Al", 0.4348, 0.4745, 0.781], ["O", 0.1429, 0.4736, 0.904], ["O", 0.9633, 0.4812, 0.6529], ["O", 0.7134, 0.7931, 0.863], ["O", 0.9811, 0.8022, 0.7638], ["Al", 0.5002, 0.9869, 0.8093], ["Sm", 0.6605, 0.1461, 0.9341], ["O", 0.4823, 0.3198, 0.7853], ["O", 0.836, 0.3907, 0.7013], ["O", 0.0135, 0.9846, 0.6535], ["O", 0.1601, 0.0643, 0.7232], ["Sm", 0.6725, 0.4614, 0.9306], ["Al", 0.6092, 0.4431, 0.7262], ["Al", 0.6071, 0.4419, 0.8262], ["Al", 0.6437, 0.886, 0.8871], ["Al", 0.5186, 0.3748, 0.6683], ["Al", 0.8848, 0.5281, 0.8197], ["O", 0.1991, 0.5202, 0.8355], ["O", 0.5286, 0.5491, 0.8154], ["Al", 0.0009, 0.8194, 0.6708], ["O", 0.1487, 0.3181, 0.652], ["O", 0.8285, 0.1506, 0.6539], ["O", 0.2002, 0.3212, 0.9609], ["O", 0.3685, 0.6854, 0.6521], ["O", 0.0461, 0.6119, 0.8002], ["Al", 0.747, 0.6652, 0.8756], ["O", 0.7783, 0.5374, 0.7471], ["O", 0.3021, 0.1285, 0.9603], ["O", 0.2029, 0.1175, 0.7812], ["O", 0.0033, 0.0187, 0.9617], ["O", 0.3754, 0.2252, 0.6487], ["Al", 0.8602, 0.4323, 0.7397], ["Al", 0.2945, 0.7088, 0.8429], ["Al", 0.1696, 0.1558, 0.9494], ["O", 0.3427, 0.6386, 0.9575], ["O", 0.5675, 0.9119, 0.7476], ["O", 0.4981, 0.4873, 0.7448], ["Al", 0.1673, 0.7946, 0.7968], ["O", 0.9694, 0.5921, 0.912], ["Sm", 0.7733, 0.2551, 0.8611], ["O", 0.284, 0.369, 0.8062], ["O", 0.8971, 0.9218, 0.8123], ["O", 0.6611, 0.3431, 0.6521], ["O", 0.9898, 0.2538, 0.8623], ["Al", 0.4123, 0.908, 0.7434], ["O", 0.1089, 0.8966, 0.8147], ["O", 0.5823, 0.7516, 0.696], ["O", 0.2052, 0.7411, 0.8699], ["O", 0.0842, 0.7852, 0.7076], ["O", 0.493, 0.9717, 0.9593], ["O", 0.5171, 0.96, 0.8978], ["Sm", 0.6621, 0.802, 0.8171], ["Sm", 0.3527, 0.804, 0.9321], ["Al", 0.1437, 0.4071, 0.869], ["O", 0.5255, 0.0737, 0.8416], ["Al", 0.1509, 0.0293, 0.8945], ["O", 0.9458, 0.9995, 0.7527], ["Al", 0.6295, 0.2701, 0.7783], ["O", 0.317, 0.7427, 0.7205], ["O", 0.4908, 0.0825, 0.7779], ["Al", 0.0278, 0.9616, 0.7859], ["Sm", 0.6322, 0.1656, 0.6917], ["O", 0.7106, 0.8415, 0.9613], ["O", 0.7991, 0.2951, 0.7662], ["Sm", 0.7832, 0.0809, 0.7611], ["O", 0.1455, 0.1666, 0.9121], ["Al", 0.0238, 0.6545, 0.8762], ["Al", 0.9167, 0.0834, 0.8771], ["Sm", 0.3282, 0.8411, 0.6768], ["Al", 0.3253, 0.2334, 0.8086], ["O", 0.5859, 0.2343, 0.8889], ["Al", 0.5209, 0.6767, 0.6624], ["O", 0.4516, 0.7066, 0.8427], ["O", 0.8152, 0.9899, 0.9099], ["Sm", 0.201, 0.1806, 0.6777], ["O", 0.7128, 0.356, 0.8148], ["O", 0.9326, 0.4942, 0.8538], ["O", 0.3285, 0.8278, 0.813], ["O", 0.785, 0.6047, 0.8079], ["Al", 0.0128, 0.7382, 0.9375], ["O", 0.2396, 0.8423, 0.7605], ["Al", 0.0113, 0.8885, 0.7286], ["Sm", 0.7875, 0.9485, 0.6814], ["O", 0.6714, 0.4967, 0.6909]]}, "structure_after_r2scan": {"lattice_angstrom": [[9.567, 5.524, 0.0], [-9.567, 5.524, 0.0], [0.0, 0.0, 45.848]], "sites_fractional": [["Ga", 0.9941, 0.5026, 0.6142], ["Ga", 0.1632, 0.8386, 0.6122], ["Ga", 0.001, 0.0022, 0.6126], ["Ga", 0.163, 0.3365, 0.6128], ["Ga", 0.3305, 0.6688, 0.6107], ["Ga", 0.3392, 0.175, 0.611], ["Ga", 0.4972, 0.5033, 0.6093], ["Ga", 0.6674, 0.8357, 0.6073], ["Ga", 0.5013, 0.0034, 0.6146], ["Ga", 0.6653, 0.3361, 0.611], ["Ga", 0.8331, 0.6685, 0.6117], ["Ga", 0.8323, 0.1694, 0.6144], ["N", 0.1624, 0.6691, 0.5993], ["N", 0.3347, 0.0034, 0.5991], ["N", 0.1672, 0.1698, 0.5987], ["N", 0.3291, 0.5013, 0.5974], ["N", 0.498, 0.8379, 0.5973], ["N", 0.5032, 0.3401, 0.5964], ["N", 0.6676, 0.6662, 0.5965], ["N", 0.837, 0.0067, 0.5982], ["N", 0.6657, 0.1684, 0.5993], ["N", 0.8315, 0.5021, 0.5977], ["N", 0.9976, 0.8357, 0.5976], ["N", 0.9961, 0.337, 0.599], ["Ga", 0.1652, 0.6665, 0.556], ["Ga", 0.3341, 0.0004, 0.556], ["Ga", 0.1667, 0.1672, 0.5558], ["Ga", 0.3321, 0.4996, 0.5549], ["Ga", 0.499, 0.8346, 0.555], ["Ga", 0.5008, 0.3342, 0.5545], ["Ga", 0.6674, 0.6659, 0.5544], ["Ga", 0.8353, 0.0025, 0.5554], ["Ga", 0.6667, 0.1664, 0.5561], ["Ga", 0.8335, 0.5004, 0.5554], ["Ga", 0.9996, 0.8338, 0.5553], ["Ga", 0.9991, 0.3339, 0.5562], ["N", 0.0, 0.5, 0.5414], ["N", 0.1667, 0.8333, 0.5414], ["N", 0.0, 0.0, 0.5414], ["N", 0.1667, 0.3333, 0.5414], ["N", 0.3333, 0.6667, 0.5414], ["N", 0.3333, 0.1667, 0.5414], ["N", 0.5, 0.5, 0.5414], ["N", 0.6667, 0.8333, 0.5414], ["N", 0.5, 0.0, 0.5414], ["N", 0.6667, 0.3333, 0.5414], ["N", 0.8333, 0.6667, 0.5414], ["N", 0.8333, 0.1667, 0.5414], ["Ga", 0.0, 0.5, 0.4987], ["Ga", 0.1667, 0.8333, 0.4987], ["Ga", 0.0, 0.0, 0.4987], ["Ga", 0.1667, 0.3333, 0.4987], ["Ga", 0.3333, 0.6667, 0.4987], ["Ga", 0.3333, 0.1667, 0.4987], ["Ga", 0.5, 0.5, 0.4987], ["Ga", 0.6667, 0.8333, 0.4987], ["Ga", 0.5, 0.0, 0.4987], ["Ga", 0.6667, 0.3333, 0.4987], ["Ga", 0.8333, 0.6667, 0.4987], ["Ga", 0.8333, 0.1667, 0.4987], ["N", 0.1667, 0.6667, 0.4847], ["N", 0.3333, 1.0, 0.4847], ["N", 0.1667, 0.1667, 0.4847], ["N", 0.3333, 0.5, 0.4847], ["N", 0.5, 0.8333, 0.4847], ["N", 0.5, 0.3333, 0.4847], ["N", 0.6667, 0.6667, 0.4847], ["N", 0.8333, 1.0, 0.4847], ["N", 0.6667, 0.1667, 0.4847], ["N", 0.8333, 0.5, 0.4847], ["N", 0.0, 0.8333, 0.4847], ["N", 1.0, 0.3333, 0.4847], ["Ga", 0.1667, 0.6667, 0.442], ["Ga", 0.3333, 1.0, 0.442], ["Ga", 0.1667, 0.1667, 0.442], ["Ga", 0.3333, 0.5, 0.442], ["Ga", 0.5, 0.8333, 0.442], ["Ga", 0.5, 0.3333, 0.442], ["Ga", 0.6667, 0.6667, 0.442], ["Ga", 0.8333, 1.0, 0.442], ["Ga", 0.6667, 0.1667, 0.442], ["Ga", 0.8333, 0.5, 0.442], ["Ga", 0.0, 0.8333, 0.442], ["Ga", 1.0, 0.3333, 0.442], ["N", 0.0, 0.5, 0.4281], ["N", 0.1667, 0.8333, 0.4281], ["N", 0.0, 0.0, 0.4281], ["N", 0.1667, 0.3333, 0.4281], ["N", 0.3333, 0.6667, 0.4281], ["N", 0.3333, 0.1667, 0.4281], ["N", 0.5, 0.5, 0.4281], ["N", 0.6667, 0.8333, 0.4281], ["N", 0.5, 0.0, 0.4281], ["N", 0.6667, 0.3333, 0.4281], ["N", 0.8333, 0.6667, 0.4281], ["N", 0.8333, 0.1667, 0.4281], ["Ga", 0.0, 0.5, 0.3854], ["Ga", 0.1667, 0.8333, 0.3854], ["Ga", 0.0, 0.0, 0.3854], ["Ga", 0.1667, 0.3333, 0.3854], ["Ga", 0.3333, 0.6667, 0.3854], ["Ga", 0.3333, 0.1667, 0.3854], ["Ga", 0.5, 0.5, 0.3854], ["Ga", 0.6667, 0.8333, 0.3854], ["Ga", 0.5, 0.0, 0.3854], ["Ga", 0.6667, 0.3333, 0.3854], ["Ga", 0.8333, 0.6667, 0.3854], ["Ga", 0.8333, 0.1667, 0.3854], ["N", 0.1667, 0.6667, 0.3714], ["N", 0.3333, 1.0, 0.3714], ["N", 0.1667, 0.1667, 0.3714], ["N", 0.3333, 0.5, 0.3714], ["N", 0.5, 0.8333, 0.3714], ["N", 0.5, 0.3333, 0.3714], ["N", 0.6667, 0.6667, 0.3714], ["N", 0.8333, 1.0, 0.3714], ["N", 0.6667, 0.1667, 0.3714], ["N", 0.8333, 0.5, 0.3714], ["N", 0.0, 0.8333, 0.3714], ["N", 1.0, 0.3333, 0.3714], ["H", 0.3333, 1.0, 0.3492], ["H", 0.1667, 0.1667, 0.3492], ["H", 0.3333, 0.5, 0.3492], ["H", 0.5, 0.8333, 0.3492], ["H", 0.6667, 0.6667, 0.3492], ["H", 0.6667, 0.1667, 0.3492], ["H", 0.8333, 0.5, 0.3492], ["H", 0.0, 0.8333, 0.3492], ["H", 1.0, 0.3333, 0.3492], ["Ga", 0.9973, 0.4969, 0.9993], ["Ga", 0.161, 0.8293, 0.9998], ["Ga", 0.0018, 0.9999, 0.0037], ["Ga", 0.1667, 0.332, 0.0005], ["Ga", 0.3287, 0.6613, 0.9985], ["Ga", 0.335, 0.1637, 0.0003], ["Ga", 0.501, 0.5061, 0.9974], ["Ga", 0.6694, 0.8339, 0.0008], ["Ga", 0.4923, 0.9916, 0.0002], ["Ga", 0.6627, 0.3304, 0.9997], ["Ga", 0.8302, 0.663, 0.0004], ["Ga", 0.8308, 0.1677, 0.0007], ["N", 0.1646, 0.6644, 0.0136], ["N", 0.3287, 0.9943, 0.0145], ["N", 0.1686, 0.1667, 0.0153], ["N", 0.3338, 0.4991, 0.0133], ["N", 0.499, 0.8276, 0.0133], ["N", 0.4985, 0.3375, 0.013], ["N", 0.6657, 0.6664, 0.0141], ["N", 0.8336, 0.0008, 0.0148], ["N", 0.6611, 0.1619, 0.0137], ["N", 0.8304, 0.4964, 0.014], ["N", 0.9968, 0.8305, 0.0146], ["N", 0.9997, 0.3309, 0.014], ["Ga", 0.1666, 0.6662, 0.0561], ["Ga", 0.3326, 0.9993, 0.0566], ["Ga", 0.1677, 0.1677, 0.0571], ["Ga", 0.3343, 0.5004, 0.056], ["Ga", 0.4994, 0.8323, 0.0561], ["Ga", 0.5001, 0.3349, 0.0558], ["Ga", 0.6662, 0.6661, 0.0564], ["Ga", 0.8329, 0.0002, 0.057], ["Ga", 0.6657, 0.1662, 0.0563], ["Ga", 0.8331, 0.4992, 0.0562], ["Ga", 1.0, 0.8325, 0.057], ["Ga", 0.0004, 0.3334, 0.0564], ["N", 0.0, 0.5, 0.0706], ["N", 0.1667, 0.8333, 0.0706], ["N", 0.0, 0.0, 0.0706], ["N", 0.1667, 0.3333, 0.0706], ["N", 0.3333, 0.6667, 0.0706], ["N", 0.3333, 0.1667, 0.0706], ["N", 0.5, 0.5, 0.0706], ["N", 0.6667, 0.8333, 0.0706], ["N", 0.5, 0.0, 0.0706], ["N", 0.6667, 0.3333, 0.0706], ["N", 0.8333, 0.6667, 0.0706], ["N", 0.8333, 0.1667, 0.0706], ["Ga", 0.0, 0.5, 0.1133], ["Ga", 0.1667, 0.8333, 0.1133], ["Ga", 0.0, 0.0, 0.1133], ["Ga", 0.1667, 0.3333, 0.1133], ["Ga", 0.3333, 0.6667, 0.1133], ["Ga", 0.3333, 0.1667, 0.1133], ["Ga", 0.5, 0.5, 0.1133], ["Ga", 0.6667, 0.8333, 0.1133], ["Ga", 0.5, 0.0, 0.1133], ["Ga", 0.6667, 0.3333, 0.1133], ["Ga", 0.8333, 0.6667, 0.1133], ["Ga", 0.8333, 0.1667, 0.1133], ["N", 0.1667, 0.6667, 0.1273], ["N", 0.3333, 1.0, 0.1273], ["N", 0.1667, 0.1667, 0.1273], ["N", 0.3333, 0.5, 0.1273], ["N", 0.5, 0.8333, 0.1273], ["N", 0.5, 0.3333, 0.1273], ["N", 0.6667, 0.6667, 0.1273], ["N", 0.8333, 1.0, 0.1273], ["N", 0.6667, 0.1667, 0.1273], ["N", 0.8333, 0.5, 0.1273], ["N", 0.0, 0.8333, 0.1273], ["N", 1.0, 0.3333, 0.1273], ["Ga", 0.1667, 0.6667, 0.1699], ["Ga", 0.3333, 1.0, 0.1699], ["Ga", 0.1667, 0.1667, 0.1699], ["Ga", 0.3333, 0.5, 0.1699], ["Ga", 0.5, 0.8333, 0.1699], ["Ga", 0.5, 0.3333, 0.1699], ["Ga", 0.6667, 0.6667, 0.1699], ["Ga", 0.8333, 1.0, 0.1699], ["Ga", 0.6667, 0.1667, 0.1699], ["Ga", 0.8333, 0.5, 0.1699], ["Ga", 0.0, 0.8333, 0.1699], ["Ga", 1.0, 0.3333, 0.1699], ["N", 0.0, 0.5, 0.1839], ["N", 0.1667, 0.8333, 0.1839], ["N", 0.0, 0.0, 0.1839], ["N", 0.1667, 0.3333, 0.1839], ["N", 0.3333, 0.6667, 0.1839], ["N", 0.3333, 0.1667, 0.1839], ["N", 0.5, 0.5, 0.1839], ["N", 0.6667, 0.8333, 0.1839], ["N", 0.5, 0.0, 0.1839], ["N", 0.6667, 0.3333, 0.1839], ["N", 0.8333, 0.6667, 0.1839], ["N", 0.8333, 0.1667, 0.1839], ["Ga", 0.0, 0.5, 0.2266], ["Ga", 0.1667, 0.8333, 0.2266], ["Ga", 0.0, 0.0, 0.2266], ["Ga", 0.1667, 0.3333, 0.2266], ["Ga", 0.3333, 0.6667, 0.2266], ["Ga", 0.3333, 0.1667, 0.2266], ["Ga", 0.5, 0.5, 0.2266], ["Ga", 0.6667, 0.8333, 0.2266], ["Ga", 0.5, 0.0, 0.2266], ["Ga", 0.6667, 0.3333, 0.2266], ["Ga", 0.8333, 0.6667, 0.2266], ["Ga", 0.8333, 0.1667, 0.2266], ["N", 0.1667, 0.6667, 0.2406], ["N", 0.3333, 1.0, 0.2406], ["N", 0.1667, 0.1667, 0.2406], ["N", 0.3333, 0.5, 0.2406], ["N", 0.5, 0.8333, 0.2406], ["N", 0.5, 0.3333, 0.2406], ["N", 0.6667, 0.6667, 0.2406], ["N", 0.8333, 1.0, 0.2406], ["N", 0.6667, 0.1667, 0.2406], ["N", 0.8333, 0.5, 0.2406], ["N", 0.0, 0.8333, 0.2406], ["N", 1.0, 0.3333, 0.2406], ["H", 0.3333, 1.0, 0.2628], ["H", 0.1667, 0.1667, 0.2628], ["H", 0.3333, 0.5, 0.2628], ["H", 0.5, 0.8333, 0.2628], ["H", 0.6667, 0.6667, 0.2628], ["H", 0.6667, 0.1667, 0.2628], ["H", 0.8333, 0.5, 0.2628], ["H", 0.0, 0.8333, 0.2628], ["H", 1.0, 0.3333, 0.2628], ["O", 0.7243, 0.6862, 0.9109], ["O", 0.2335, 0.4103, 0.8746], ["O", 0.6745, 0.5093, 0.8613], ["O", 0.6584, 0.7308, 0.7675], ["O", 0.3206, 0.5686, 0.7758], ["O", 0.8811, 0.8476, 0.698], ["Sm", 0.9807, 0.3349, 0.6832], ["O", 0.9802, 0.469, 0.961], ["O", 0.9987, 0.0327, 0.8628], ["O", 0.4127, 0.0179, 0.7172], ["Al", 0.4148, 0.0551, 0.876], ["O", 0.5151, 0.7509, 0.912], ["O", 0.5932, 0.2978, 0.7421], ["O", 0.4892, 0.5155, 0.6508], ["Al", 0.1221, 0.7182, 0.7364], ["Sm", 0.2973, 0.4762, 0.9253], ["Al", 0.3169, 0.4518, 0.8414], ["O", 0.3813, 0.3078, 0.846], ["Al", 0.6182, 0.7133, 0.9361], ["O", 0.5017, 0.0077, 0.6556], ["O", 0.8251, 0.6629, 0.9607], ["O", 0.6372, 0.3067, 0.9603], ["Al", 0.3623, 0.2542, 0.8881], ["O", 0.8597, 0.6683, 0.6526], ["O", 0.7886, 0.3303, 0.9095], ["Al", 0.7818, 0.678, 0.7719], ["O", 0.9164, 0.7354, 0.8565], ["Al", 0.9266, 0.8909, 0.8386], ["O", 0.018, 0.5444, 0.7461], ["O", 0.0516, 0.853, 0.9061], ["O", 0.1093, 0.2762, 0.7119], ["O", 0.5225, 0.5529, 0.9564], ["Al", 0.9481, 0.4557, 0.925], ["O", 0.0087, 0.258, 0.7679], ["O", 0.1501, 0.8466, 0.6527], ["O", 0.4469, 0.4158, 0.9051], ["O", 0.7042, 0.0471, 0.8788], ["Sm", 0.4722, 0.6842, 0.7391], ["O", 0.2623, 0.0644, 0.8732], ["O", 0.1265, 0.8022, 0.9597], ["O", 0.8085, 0.1356, 0.9606], ["Al", 0.0735, 0.1801, 0.7441], ["Sm", 0.0943, 0.4641, 0.7885], ["O", 0.4271, 0.3006, 0.702], ["O", 0.6433, 0.0096, 0.8083], ["Al", 0.8577, 0.0165, 0.9481], ["O", 0.6593, 0.8097, 0.6461], ["O", 0.7518, 0.1094, 0.7142], ["Al", 0.8075, 0.5024, 0.6716], ["Sm", 0.3559, 0.1614, 0.7451], ["Al", 0.4014, 0.4671, 0.7843], ["O", 0.0987, 0.491, 0.9055], ["O", 0.9573, 0.4923, 0.6541], ["O", 0.7354, 0.8185, 0.8564], ["O", 0.9596, 0.81, 0.7629], ["Al", 0.4819, 0.0012, 0.8125], ["Sm", 0.627, 0.131, 0.9337], ["O", 0.454, 0.3214, 0.7926], ["O", 0.8218, 0.3997, 0.7032], ["O", 0.0075, 0.9878, 0.6535], ["O", 0.1459, 0.0647, 0.7223], ["Sm", 0.6499, 0.4529, 0.9254], ["Al", 0.5866, 0.4446, 0.7267], ["Al", 0.5691, 0.4381, 0.8297], ["Al", 0.5598, 0.873, 0.8835], ["Al", 0.5157, 0.3833, 0.6681], ["Al", 0.8642, 0.5708, 0.829], ["O", 0.2012, 0.5452, 0.8365], ["O", 0.4847, 0.5457, 0.821], ["Al", 0.9895, 0.8238, 0.6706], ["O", 0.1411, 0.326, 0.6524], ["O", 0.8221, 0.1582, 0.6551], ["O", 0.1845, 0.3158, 0.9605], ["O", 0.3507, 0.6776, 0.651], ["O", 0.0194, 0.6356, 0.8055], ["Al", 0.7419, 0.6817, 0.8739], ["O", 0.7565, 0.5479, 0.7469], ["O", 0.3152, 0.1444, 0.9613], ["O", 0.1772, 0.1277, 0.7792], ["O", 0.0105, 0.0228, 0.9622], ["O", 0.3772, 0.2276, 0.6494], ["Al", 0.8326, 0.4374, 0.7421], ["Al", 0.288, 0.7276, 0.8465], ["Al", 0.1779, 0.1603, 0.9495], ["O", 0.3142, 0.6421, 0.9586], ["O", 0.5292, 0.8915, 0.758], ["O", 0.4603, 0.4638, 0.7479], ["Al", 0.146, 0.8121, 0.8009], ["O", 0.9281, 0.6019, 0.914], ["Sm", 0.7299, 0.2685, 0.8625], ["O", 0.238, 0.3515, 0.8081], ["O", 0.8662, 0.9426, 0.8069], ["O", 0.6586, 0.3566, 0.6521], ["O", 0.9428, 0.2643, 0.8614], ["Al", 0.3894, 0.9068, 0.7471], ["O", 0.08, 0.9192, 0.8149], ["O", 0.5416, 0.7681, 0.6948], ["O", 0.196, 0.7463, 0.8751], ["O", 0.0676, 0.7912, 0.7083], ["O", 0.4619, 0.9597, 0.9607], ["O", 0.4514, 0.9472, 0.8974], ["Sm", 0.6235, 0.7963, 0.814], ["Sm", 0.2971, 0.798, 0.9324], ["Al", 0.0837, 0.4374, 0.8685], ["O", 0.5022, 0.0995, 0.8432], ["Al", 0.1015, 0.0178, 0.8911], ["O", 0.9306, 0.0082, 0.7495], ["Al", 0.6164, 0.2826, 0.7826], ["O", 0.2878, 0.742, 0.7249], ["O", 0.4757, 0.0945, 0.7808], ["Al", 0.0041, 0.9692, 0.7837], ["Sm", 0.6142, 0.1734, 0.6924], ["O", 0.7105, 0.8555, 0.9598], ["O", 0.7885, 0.3106, 0.7708], ["Sm", 0.7701, 0.0872, 0.7659], ["O", 0.1937, 0.1765, 0.9109], ["Al", 0.0188, 0.6885, 0.8809], ["Al", 0.8863, 0.0963, 0.8777], ["Sm", 0.3163, 0.8337, 0.6786], ["Al", 0.2849, 0.2224, 0.8117], ["O", 0.5105, 0.2176, 0.8948], ["Al", 0.5057, 0.6788, 0.6619], ["O", 0.4648, 0.7826, 0.8515], ["O", 0.8931, 0.0409, 0.9123], ["Sm", 0.1951, 0.185, 0.6779], ["O", 0.6846, 0.3688, 0.8179], ["O", 0.9392, 0.5132, 0.858], ["O", 0.3085, 0.846, 0.8171], ["O", 0.7585, 0.6234, 0.8082], ["Al", 0.9727, 0.7469, 0.9388], ["O", 0.2183, 0.8531, 0.7641], ["Al", 0.9933, 0.8945, 0.7274], ["Sm", 0.7673, 0.9543, 0.6829], ["O", 0.6609, 0.5064, 0.6918]]}, "definitions": "The barrier for holes is the channel's valence edge less the insulator's, and that for electrons is the insulator's conduction edge less the channel's. By our own rule, the glass's valence edge passes over one filled level for every 20 anions, which in oxides usually puts it 0.2 to 0.7 eV under the highest, and with nitrogen can put it further. Its conduction edge passes over up to as many empty levels that are spread over fewer than ten atoms.", "run_times": ["r²SCAN and HSE06 on the channel's crystal in our DFT code (4 atoms): 11 s on 16 vCPUs (Intel Xeon).", "melt, quench and vibrations of the glass with PET-MAD, 6 runs (115 atoms): 1,391 to 3,081 s each on 4 vCPUs (AMD EPYC, Intel Xeon).", "r²SCAN relaxation of the glass in our DFT code, 6 runs (115 atoms): 122 to 533 s each on 16 vCPUs (AMD EPYC, Intel Xeon).", "levels of the glass in our DFT code, once with HSE06 and twice with dielectric-dependent PBE0, 6 runs (115 atoms): 347 to 653 s each on 16 vCPUs (Intel Xeon).", "melt and quench of the insulator on the channel with PET-MAD, 10 runs (302 atoms): 640 to 1,738 s each on 16 vCPUs (AMD EPYC, Intel Xeon).", "r²SCAN relaxation of the stack in our DFT code, 10 runs (392 atoms): 414 to 1,351 s each on 16 vCPUs (Intel Xeon)."]}